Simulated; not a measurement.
{"material": "amorphous Si₅₉La₂₁Al₂₀ oxynitride with 58% N", "family": "silicate glasses and oxynitrides", "design": {"base": "Si", "second": "La", "second_percent": 21, "third": "Al", "third_percent": 20, "fourth": null, "fourth_percent": 0, "nitrogen": 58}, "nominal_atomic_percent": {"Al": 8.36, "La": 8.78, "N": 33.75, "O": 24.44, "Si": 24.67}, "method": "One cell of this glass, which learned potentials quenched from the melt and DFT then relaxed. One cell's values scatter about the glass's. Springs kept the hot anions from pairing. So fast a quench leaves more disorder than a real glass has, and the composition may really crystallise or unmix. VASP then calculated the cells in r²SCAN+rVV10 at one k-point, without spin. A cell counts as relaxed if no force is over 0.15 eV/Å. A learned potential proposes how the ions follow a strain or a field, and directions in which it slides are pinned. That can leave one cell's modulus a fifth too high. The moduli are Voigt's averages, an upper bound. Neighbours are counted within 1.32 times the cation's usual distance to its three nearest anions, and their means are over the cations. The mean bond length averages each kind of bond's median. The formation energy is from the elements' crystals and molecules, whose runs had their own cutoff and k-meshes, with no correction. The electrons' responses are plain r²SCAN's. The spectrum is of independent electrons on a finer mesh, with the empty bands raised by HSE06's shift. Tauc's line is fitted where α is 30,000 to 200,000 per cm, and no gap is given where it ends well below the cells' lowest transitions. The index is at 633 nm, from ε∞ in a finite field, with that spectrum's dispersion.", "check_against_measurements": {"summary": "Against measurements on dense films and bulk glasses of oxides and oxynitrides, this method's mean error, and its root-mean-square error in a change, were: density 1% low and 5% (45 cases); Young's modulus 18% low and 21% (29 cases); index 1% high and 3% (34 cases); dielectric constant κ 3% low and 37% (76 cases); Tauc gap 13% low and 23% (31 cases, and 1 with no value). Over amorphous materials of all sorts, they were 1% high and 2% for 50 bond lengths, and 1% high and 13% for 53 coordination numbers. No formation energy or thermal conductivity was compared.", "properties": {"density": {"bar": "met", "least_change_taken_as_resolved": "12%"}, "Young's modulus": {"bar": "missed, with an error in a change of 21% (23% among films), against a bar of 11% and 64% for predicting no change", "least_change_taken_as_resolved": "26%"}, "refractive index": {"bar": "missed, with an error in a change of 4.1% among films, against a bar of 3.5% and 19% for predicting no change", "least_change_taken_as_resolved": "7%"}, "dielectric constant κ": {"bar": "missed, with an error in a change of 37% (45% among films), against a bar of 15% and 90% for predicting no change", "least_change_taken_as_resolved": "45%"}, "Tauc gap": {"bar": "missed, with an error in a change of 23%, against a bar of 9% and 39% for predicting no change", "least_change_taken_as_resolved": "26%"}, "mean bond length": {"bar": "missed, with an error in a change of 2.7% among films, against a bar of 2% and 22% for predicting no change", "least_change_taken_as_resolved": "4%"}, "mean coordination number": {"bar": "missed, with an error in a change of 13% (15% among films), against a bar of 10% and 69% for predicting no change", "least_change_taken_as_resolved": "17%"}}}, "atoms_in_the_cell": {"Al": 9, "La": 8, "N": 33, "O": 24, "Si": 24}, "density_g_per_cm3": 3.767, "youngs_modulus_gpa": 127.106, "mean_coordination": 4.683, "mean_bond_length_angstrom": 2.0, "formation_energy_ev_per_atom": -2.042, "static_dielectric_constant": 12.623, "refractive_index": 1.95, "tauc_gap_ev": 4.539, "bulk_modulus_gpa": 108.865, "shear_modulus_gpa": 48.685, "electronic_dielectric_constant": 3.695, "hse06_gap_between_levels_at_gamma_ev": 4.255, "failures": [], "structure_from_the_learned_potential": {"cubic_cell_side_angstrom": 10.842, "positions_angstrom": {"Al": [[0.934, 7.585, 5.81], [7.582, 8.724, 2.581], [9.636, 1.137, 6.466], [10.008, 3.394, 10.818], [1.627, 4.964, 4.262], [0.35, 1.973, 4.135], [6.905, 5.41, 5.808], [4.79, 5.78, 8.41], [1.901, 4.792, 9.497]], "La": [[4.612, 9.157, 6.218], [2.676, 7.877, 2.573], [6.929, 4.911, 1.457], [2.943, 3.224, 1.801], [3.306, 0.172, 9.876], [7.017, 2.446, 8.139], [10.211, 9.792, 3.999], [8.651, 10.63, 0.421]], "N": [[8.96, 4.242, 9.459], [9.457, 2.954, 6.928], [4.067, 8.641, 0.05], [3.002, 4.793, 5.484], [4.312, 7.283, 4.556], [0.441, 0.817, 5.633], [0.47, 5.951, 5.157], [5.06, 6.857, 1.833], [6.985, 3.132, 2.992], [6.932, 7.313, 6.295], [8.014, 8.759, 8.431], [5.088, 7.695, 8.411], [9.542, 2.785, 4.08], [10.045, 5.948, 2.581], [1.745, 3.087, 4.026], [9.308, 8.736, 1.98], [0.53, 7.214, 0.769], [8.519, 6.416, 0.333], [3.36, 0.533, 2.507], [2.058, 8.596, 9.388], [2.069, 5.516, 2.514], [2.326, 10.6, 7.638], [6.611, 9.32, 1.194], [7.64, 9.42, 4.372], [4.429, 2.568, 4.311], [3.22, 6.063, 9.344], [8.621, 5.2, 5.139], [5.561, 5.112, 4.236], [7.166, 7.119, 3.471], [6.942, 3.413, 5.815], [0.039, 8.655, 7.199], [8.207, 0.626, 2.797], [10.305, 9.243, 9.94]], "O": [[2.937, 3.463, 10.021], [2.679, 2.232, 6.51], [5.026, 3.606, 0.689], [2.458, 8.042, 6.737], [5.186, 5.471, 6.716], [9.763, 6.782, 8.722], [8.155, 0.901, 5.467], [1.252, 8.514, 4.282], [0.615, 4.466, 0.442], [0.558, 0.75, 2.766], [3.24, 0.169, 5.158], [5.679, 0.261, 4.222], [10.52, 2.327, 9.495], [4.899, 1.821, 9.456], [5.433, 4.239, 9.009], [8.923, 0.313, 7.807], [9.039, 2.755, 1.28], [0.682, 4.451, 8.333], [7.207, 0.417, 9.556], [9.385, 7.621, 4.818], [1.508, 9.696, 1.072], [1.905, 1.367, 0.541], [7.223, 6.165, 8.721], [6.232, 10.532, 7.278]], "Si": [[6.816, 7.601, 8.002], [1.605, 9.053, 7.776], [7.549, 10.381, 8.213], [9.852, 6.067, 4.356], [3.011, 3.138, 5.192], [2.039, 0.726, 6.28], [6.005, 3.396, 4.321], [4.558, 3.298, 10.005], [7.748, 7.859, 4.939], [7.358, 0.217, 4.231], [10.191, 3.521, 8.377], [4.319, 5.737, 5.332], [4.177, 0.862, 3.937], [0.659, 5.693, 1.62], [8.736, 3.543, 5.432], [8.465, 2.314, 2.802], [1.828, 0.354, 1.805], [0.841, 8.654, 10.671], [3.598, 7.713, 9.548], [8.671, 5.926, 9.567], [5.539, 6.714, 3.456], [9.623, 7.216, 1.36], [9.773, 8.423, 8.527], [5.41, 8.269, 0.937]]}}, "structure_relaxed_by_dft": {"cubic_cell_side_angstrom": 10.821, "positions_angstrom": {"Al": [[0.925, 7.533, 5.793], [7.57, 8.729, 2.587], [9.631, 1.148, 6.464], [9.985, 3.384, 10.795], [1.618, 4.939, 4.248], [0.354, 1.969, 4.129], [6.867, 5.4, 5.814], [4.816, 5.765, 8.416], [1.914, 4.769, 9.495]], "La": [[4.593, 9.168, 6.209], [2.675, 7.86, 2.54], [6.991, 4.937, 1.499], [2.965, 3.247, 1.799], [3.29, 0.144, 9.871], [6.97, 2.418, 8.082], [10.199, 9.773, 4.038], [8.651, 10.625, 0.438]], "N": [[8.929, 4.247, 9.447], [9.421, 2.958, 6.915], [4.058, 8.641, 0.047], [2.993, 4.79, 5.467], [4.299, 7.292, 4.528], [0.454, 0.828, 5.636], [0.449, 5.907, 5.14], [5.037, 6.852, 1.817], [6.969, 3.115, 2.985], [6.92, 7.3, 6.289], [7.985, 8.737, 8.428], [5.058, 7.713, 8.393], [9.527, 2.781, 4.075], [9.999, 5.932, 2.556], [1.754, 3.072, 4.018], [9.298, 8.743, 1.992], [0.539, 7.206, 0.772], [8.493, 6.447, 0.319], [3.371, 0.49, 2.484], [2.052, 8.569, 9.358], [2.053, 5.488, 2.512], [2.366, 10.541, 7.593], [6.592, 9.332, 1.212], [7.63, 9.407, 4.38], [4.42, 2.56, 4.291], [3.245, 6.039, 9.369], [8.57, 5.188, 5.1], [5.549, 5.113, 4.227], [7.148, 7.12, 3.451], [6.913, 3.412, 5.799], [0.038, 8.624, 7.165], [8.193, 0.622, 2.803], [10.274, 9.215, 9.916]], "O": [[2.951, 3.44, 10.022], [2.709, 2.228, 6.516], [5.063, 3.645, 0.687], [2.453, 7.98, 6.712], [5.166, 5.482, 6.705], [9.704, 6.764, 8.67], [8.133, 0.928, 5.47], [1.253, 8.477, 4.265], [0.613, 4.455, 0.425], [0.55, 0.734, 2.768], [3.224, 0.177, 5.127], [5.664, 0.243, 4.228], [10.449, 2.3, 9.47], [4.901, 1.774, 9.51], [5.419, 4.176, 8.943], [8.951, 0.246, 7.755], [9.036, 2.758, 1.291], [0.693, 4.414, 8.328], [7.255, 0.456, 9.53], [9.368, 7.599, 4.804], [1.502, 9.691, 1.05], [1.888, 1.401, 0.561], [7.145, 6.158, 8.73], [6.219, 10.525, 7.287]], "Si": [[6.776, 7.603, 7.987], [1.608, 9.01, 7.739], [7.558, 10.358, 8.2], [9.82, 6.041, 4.336], [3.01, 3.136, 5.187], [2.052, 0.723, 6.27], [5.986, 3.392, 4.306], [4.572, 3.276, 10.0], [7.73, 7.843, 4.93], [7.347, 0.217, 4.236], [10.155, 3.518, 8.361], [4.296, 5.749, 5.318], [4.172, 0.855, 3.909], [0.651, 5.678, 1.611], [8.702, 3.535, 5.417], [8.451, 2.305, 2.804], [1.826, 0.359, 1.806], [0.838, 8.636, 10.637], [3.597, 7.695, 9.528], [8.622, 5.923, 9.542], [5.522, 6.711, 3.435], [9.609, 7.231, 1.351], [9.747, 8.409, 8.494], [5.399, 8.276, 0.939]]}}, "run_times": ["melt and quench on the learned potential PET-MAD-S 1.6 (with VASP's single points, to correct its pressure), 6 runs (98 to 103 atoms): 7,233 to 7,783 s each on 4 vCPUs (AMD EPYC).", "r²SCAN+rVV10 relaxation in VASP, 6 runs (98 to 103 atoms): 190 to 671 s each on 16 vCPUs (AMD EPYC, Intel Xeon).", "r²SCAN response to a field in VASP, 4 runs (98 to 103 atoms): 1,289 to 1,540 s each on 16 vCPUs (AMD EPYC, Intel Xeon).", "r²SCAN+rVV10 force constants in VASP, 4 runs (98 to 103 atoms): 494 to 725 s each on 16 vCPUs (AMD EPYC, Intel Xeon).", "r²SCAN+rVV10 elastic constants in VASP, 6 runs (98 to 103 atoms): 824 to 974 s each on 16 vCPUs (AMD EPYC, Intel Xeon).", "HSE06 levels in VASP, 4 runs (98 to 103 atoms): 134 to 246 s each on 16 vCPUs (AMD EPYC, Intel Xeon).", "r²SCAN optical spectrum in VASP, 4 runs (98 to 103 atoms): 504 to 797 s each on 16 vCPUs (AMD EPYC, Intel Xeon).", "r²SCAN response to a field in VASP (again, by damped steps, as the Born charges had missed their sum rule) (98 atoms): 1,672 s on 16 vCPUs (Intel Xeon)."]}